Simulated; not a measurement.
{"formula": "Cs3SbS4·H2O", "space_group": "P2_1/c", "property": "surface energy and band edges", "of": {"face": "(1 0 0)", "termination": "S, with Cs at 0.70 Å beneath it as cut"}, "method": {"name": "r²SCAN+rVV10 on a slab, with HSE06 for the band edges that are marked so", "program": "dft", "known_error": "In our tests on ten faces, ionisation energies were on average 0.4 eV off in HSE06 and 0.8 in r²SCAN, and up to 1.1 and 1.7 too low (MgO), and seven faces' affinities 0.3 and 0.4 eV off on average, and up to 0.9 and 1.2; the surface energy is untested."}, "notes": ["The band edges are the crystal's own, and leave out the face's states in the gap.", "The cut isn't flat, but goes round some atoms.", "The cut breaks 12.7 Cs–S (3.45 to 3.77 Å) and 2.5 Cs–O (3.26 Å) bonds per nm², for the two new faces together.", "The slab is bare and stoichiometric. A learned potential (PET-OMat) chose its cut and starting positions, from which r²SCAN+rVV10 relaxed it, with its middle held. A reconstruction may have been missed.", "The values leave out spin–orbit coupling.", "The remaining notes are on the crystal's structure and ground state.", "The gap in r²SCAN+rVV10 is typically 20 to 30% too narrow, by our tests."], "values": {"surface_energy_J_per_m2": 0.26, "ionisation_energy_eV": 5.36, "electron_affinity_eV": 2.66, "ionisation_energy_hse06_eV": 5.82, "electron_affinity_hse06_eV": 2.37, "gap_at_face_eV": 2.44, "filled_surface_states_above_valence_top_eV": 0.27, "tensile_surface_stress_averaged_over_directions_N_per_m": 0.4, "outer_atoms_move_out_from_slab_middle_A": {"S": 0.08}}, "structure": {"cell": {"a": 9.788, "b": 9.858, "c": 15.957, "beta": 126.96}, "sites": [["Cs", "4e", 0.0763, 0.0845, 0.4259], ["Cs", "4e", 0.2161, 0.5726, 0.4586], ["Cs", "4e", 0.3987, 0.6344, 0.7952], ["Sb", "4e", 0.2503, 0.2095, 0.7767], ["O", "4e", 0.2701, 0.6533, 0.0963], ["H", "4e", 0.3128, 0.5993, 0.1596], ["H", "4e", 0.366, 0.6564, 0.0916], ["S", "4e", 0.0139, 0.6744, 0.7555], ["S", "4e", 0.2159, 0.1785, 0.1363], ["S", "4e", 0.3776, -0.0031, 0.8023], ["S", "4e", 0.4329, 0.1672, 0.4324]], "relaxed_in": "r²SCAN+rVV10", "starting_structure": "a calculated one from the Materials Project", "slab": {"atoms": 132, "thickness_A": 23.5, "surface_cell": {"a": 9.86, "b": 15.96, "gamma": 90.0}}}, "ground_state": {"method": "r²SCAN+rVV10", "program": "dft", "energy_above_hull_meV_per_atom": 0, "magnetic_order": "none"}, "notes_on_the_results": {"notes": ["Another cut of this face gives 0.31 J/m²."]}, "run_times": {"this_property": ["The learned potential PET-OMat, first guess at the structure, which DFT may not use (44 atoms): 16 s on 4 vCPUs (Intel Xeon).", "The learned potential PET-OMat, screening and relaxations of candidate slabs, 4 runs: from 2.3 min (at most 128 atoms, 1 face) to 13 min (at most 128 atoms, 12 faces) on 16 vCPUs, summing to 24 min.", "r²SCAN+rVV10 relaxation in a fixed cell, 8 runs (4 k-points, cell with vacuum): from 39 s (44 atoms, 7 steps) to 3.7 min (132 atoms, 6 steps) on 16 vCPUs (Intel Xeon), summing to 20 min.", "r²SCAN+rVV10 single point, 15 runs: from 16 s (44 atoms, 18 k-points) to 3.2 min (132 atoms, 6 k-points, cell with vacuum) on 16 vCPUs (Intel Xeon), summing to 17 min.", "r²SCAN+rVV10 single point with band energies, 5 runs: from 16 s (44 atoms, 8 k-points, bands at 1 k-point) to 5.3 min (132 atoms, 6 k-points, bands at 12 k-points, cell with vacuum) on 16 vCPUs (Intel Xeon), summing to 18 min.", "HSE06 single point with band energies (44 atoms, 4 k-points, bands at 2 k-points): 66 s on 32 vCPUs (Intel Xeon).", "HSE06 single point, 4 runs (cell with vacuum): from 1.9 min (44 atoms, 4 k-points) to 5.5 min (88 atoms, 2 k-points) on 16 vCPUs (Intel Xeon), summing to 16 min.", "Together these used 26 vCPU-hours.", "These runs were for 4 cuts of its faces together."]}}